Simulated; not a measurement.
{"formula": "Sr2ScAlO5", "space_group": "Ima2", "property": "Seebeck coefficient against doping and temperature", "of": {"carriers": "holes"}, "method": {"name": "Boltzmann equation at a constant relaxation time, on r²SCAN's bands with spin–orbit coupling", "program": "The DFT code and BoltzTraP2 26.3.1", "known_error": "In our only tests with gaps over 1 eV in r²SCAN, on three oxides and TiCoSb, whose gaps reach 2.2 eV, it fell short of all 14 measured coefficients, typically by a third."}, "notes": ["BoltzTraP2 interpolated the bands from 157 k-points that symmetry leaves distinct, and misses further points near the edges by about 1 meV.", "Each mass is that of one parabolic band with as many holes and the same conductivity or Seebeck coefficient.", "While one sign of carrier conducts, the coefficient depends on how the relaxation time changes with energy, and not on its length. The second set of values has scattering in proportion to the density of states, which in doped crystals missed measurements by more, nearly always falling short, and sometimes had the wrong sign.", "The highest power factor is sought among the dopings of 10¹⁷ to 10²¹ per cm³ that give the coefficient the carriers' own sign, and leave the Fermi level within 0.5 eV of the gap.", "Doping only moves the Fermi level in the static crystal's bands, which is crude at 10²¹ per cm³. Phonon drag and polarons are left out, and whether the crystal can be so doped or so heated isn't calculated.", "The remaining notes are on the crystal's structure and ground state.", "The gap in r²SCAN is typically 20 to 30% too narrow, by our tests."], "caution": "Some of these results are doubtful; see the notes after them.", "structure": {"cell": {"a": 14.793, "b": 5.899, "c": 5.667}, "sites": [["Sr", "8c", 0.1147, 0.0177, 0], ["Sc", "4a", 0, 0, 0.4964], ["Al", "4b", 0.25, 0.5741, 0.0169], ["O", "4b", 0.25, 0.6981, 0.3066], ["O", "8c", 0.0132, 0.7478, 0.248], ["O", "8c", 0.1475, 0.0692, 0.4848]], "relaxed_in": "r²SCAN", "starting_structure": "a guess, made by putting other elements into another crystal's structure, and relaxing or resizing it with learned potentials"}, "values": {"net_doping_per_cm3": [1e+18, 1e+19, 1e+20, 1e+21], "seebeck_coefficient_microvolt_per_K": {"300 K": [570, 372, 179, 61], "600 K": [662, 465, 271, 112], "900 K": [722, 524, 328, 151]}, "seebeck_coefficient_with_scattering_by_density_of_states_microvolt_per_K": {"300 K": [539, 341, 144, 22], "600 K": [605, 406, 210, 54], "900 K": [655, 457, 261, 87]}, "seebeck_coefficient_by_axis_microvolt_per_K": {"a": {"300 K": [521, 324, 146, 97], "600 K": [694, 500, 322, 236], "900 K": [938, 742, 553, 400]}, "b": {"300 K": [570, 372, 180, 63], "600 K": [664, 466, 273, 112], "900 K": [723, 525, 329, 150]}, "c": {"300 K": [570, 372, 179, 60], "600 K": [662, 464, 270, 112], "900 K": [721, 523, 327, 150]}}, "conductivity_over_relaxation_time_1e18_per_ohm_m_s": {"300 K": [0.028, 0.28, 2.7, 19], "600 K": [0.023, 0.23, 2.3, 18], "900 K": [0.02, 0.19, 1.9, 16]}, "conductivity_over_relaxation_time_by_axis_1e18_per_ohm_m_s": {"a": {"300 K": [7.7e-05, 0.00075, 0.0059, 0.039], "600 K": [5.4e-05, 0.00054, 0.0051, 0.053], "900 K": [8e-05, 0.0008, 0.0081, 0.1]}, "b": {"300 K": [0.028, 0.27, 2.7, 20], "600 K": [0.023, 0.23, 2.2, 18], "900 K": [0.019, 0.19, 1.9, 16]}, "c": {"300 K": [0.058, 0.58, 5.6, 39], "600 K": [0.047, 0.47, 4.6, 36], "900 K": [0.039, 0.39, 3.8, 33]}}, "fermi_level_below_the_valence_band_top_eV": {"300 K": [-0.12, -0.05, 0.02, 0.15], "600 K": [-0.28, -0.16, -0.04, 0.14], "900 K": [-0.48, -0.3, -0.11, 0.11]}, "conductivity_mass_in_electron_masses": {"300 K": [0.99, 0.99, 1.0, 1.4], "600 K": [1.2, 1.2, 1.2, 1.6], "900 K": [1.4, 1.4, 1.5, 1.7]}, "seebeck_mass_in_electron_masses": {"300 K": [1.8, 1.8, 1.7, 2.1], "600 K": [1.9, 1.9, 1.9, 2.1], "900 K": [2.0, 2.0, 2.0, 2.0]}, "highest_power_factor_over_relaxation_time_1e10_W_per_m_K2_s": {"300 K": 8.9, "600 K": 24, "900 K": 37}, "doping_at_that_power_factor_per_cm3": {"300 K": 1e+20, "600 K": 6e+20, "900 K": 9e+20}, "seebeck_coefficient_at_that_power_factor_microvolt_per_K": {"300 K": 159, "600 K": 143, "900 K": 159}, "gap_of_these_bands_eV": 3.88}, "ground_state": {"method": "r²SCAN", "program": "dft", "energy_above_hull_meV_per_atom": 0, "magnetic_order": "none"}, "notes_on_the_results": {"notes": ["The bands have a gap of 3.88 eV, against a gap of 3.88 eV without spin–orbit coupling.", "Within 0.3 eV of their top, the valence bands have maxima at the zone-boundary point k = (1, 0, 0) (one valley) and at Γ (one valley, 0.11 eV lower). Here k is in the reciprocal axes of the conventional cell. Valleys with a barrier of under 15 meV between them count as one.", "The values without an axis are for grains of all orientations side by side. It can conduct under 5% as well along a as it does at best, so the coefficient there is of little use."]}, "run_times": {"this_property": ["r²SCAN+SOC single point with band energies, 3 runs (18 atoms, 32 k-points): from 33 s (bands at 79 k-points) to 52 s (bands at 78 k-points) on 16 vCPUs, summing to 2.1 min.", "BoltzTraP2, band interpolation and Boltzmann transport (18 atoms, 22 bands, 157 irreducible k-points): 9 s on 4 vCPUs (AMD EPYC).", "BoltzTraP2, band interpolation and search for valleys (18 atoms, 22 bands, 157 irreducible k-points): 4 s on 4 vCPUs (AMD EPYC).", "Together these used 34 vCPU-minutes."]}}